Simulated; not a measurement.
{"formula": "Ni5CuSb2", "space_group": "I4/mmm", "property": "plasma frequency and Fermi velocity", "method": {"name": "r²SCAN", "program": "The DFT code and BoltzTraP2 26.3.1", "known_error": "In our tests on 28 metals, its plasma frequencies missed the measured ones by 13% in the median and were mostly too high, most of all in the magnets Fe and FeSn, at 1.7 and 2.6 times the measured."}, "notes": ["BoltzTraP2 interpolated the bands from 183 irreducible k-points. The sums over the Fermi surface are at 300 K, without spin–orbit coupling. The plasma frequency is Drude's, unscreened. All electrons are taken to have one mean free path λ, which isn't calculated. Correlations that make electrons heavier are left out.", "These are the figures of the magnetic order that is given, and can change much with that order."], "caution": "The crystal's structure or ground state is in some doubt; see the notes after the results.", "structure": {"cell": {"a": 5.304, "c": 7.307}, "sites": [["Ni", "2a", 0, 0, 0], ["Ni", "8f", 0.25, 0.25, 0.25], ["Cu", "2b", 0, 0, 0.5], ["Sb", "4c", 0, 0.5, 0]], "relaxed_in": "r²SCAN", "starting_structure": "a calculated one from the Alexandria database"}, "values": {"plasma_frequency_eV": 4.53, "rms_fermi_velocity_1e5_m_per_s": 3.63, "resistivity_times_mean_free_path_1e-16_ohm_m2": 10.2, "lowest_plasma_frequency_eV": 4.44, "highest_plasma_frequency_eV": 4.69, "resistivity_times_mean_free_path_along_best_axis_1e-16_ohm_m2": 9.74, "resistivity_times_mean_free_path_along_worst_axis_1e-16_ohm_m2": 10.4, "spin_polarisation_of_current_percent": 51}, "ground_state": {"method": "r²SCAN", "program": "dft", "energy_above_hull_meV_per_atom": 81, "magnetic_order": "ferromagnetic"}, "notes_on_the_results": {"notes": ["The plasma frequency is 4.44 eV in the ab plane and 4.69 along c, with a root mean square of 4.53.", "The resistivity times λ is 10.4 × 10⁻¹⁶ Ω m² in the ab plane and 9.74 along c, with a harmonic mean of 10.2.", "The mean plasma frequency is 3.93 eV for the majority spin and 2.24 eV for the minority spin, which add in squares. In these sums the two spins have 0.28 and 0.48 states per eV and atom, with root-mean-square velocities of 5.23 and 2.26 × 10⁵ m/s. With one relaxation time, the current's spin polarisation is 51%, in favour of the majority spin.", "The remaining notes are on the crystal's structure and ground state.", "DFT often gives a metal weak moments that the real one lacks, so this one's may not be real."]}, "run_times": {"this_property": ["r²SCAN single point with band energies, 3 runs (8 atoms, 10×10×10 k-mesh, spin-polarised): from 16 s (bands at 75 k-points) to 28 s (bands at 320 k-points) on 16 vCPUs (Intel Xeon), summing to 65 s.", "BoltzTraP2, band interpolation and Boltzmann transport, 2 runs (8 atoms, 11 bands): 8 s (75 irreducible k-points) and 8 s (183 irreducible k-points) on 4 vCPUs (AMD EPYC).", "Together these used 18 vCPU-minutes."]}}